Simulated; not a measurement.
{"film": "amorphous As₂Se₃", "guest": "Co", "charge": "0", "method": "Plane-wave PAW DFT in our DFT code, at Γ, in fixed periodic cells with one added atom of the guest. Many starts were proposed by a learned potential, and r²SCAN found every structure here, with a cutoff of 330 eV, coarse grids and a held total spin. Energies are single points at those structures, with a free spin and the program's search for lower electronic states, in r²SCAN, r²SCAN+rVV10 and PBEsol at 570 eV, and in HSE06 and DD-PBE0 at 510 eV. (The cutoffs are smooth, and the program's warnings quote their upper ends, 10% higher.) Another method may prefer another site, spin or path than r²SCAN's. DD-PBE0 is PBE0 with 1/ε∞ of exact exchange, here 0.13. A full shell with a wide gap was tested for a magnetic state only in r²SCAN. There is no spin–orbit coupling, and no thermal or zero-point term. A cell's highest filled and lowest empty Kohn–Sham levels are given where they lie at the guest, shifted for its images, which can put them outside the gap.", "cells": "The film is modelled by 6 periodic cells, with no surface, which were chosen from 10 for a low energy and a wide gap. First a learned NEP potential quenched them from the melt at a median rate of about 0.5 K/ps under 0.3 GPa, and the learned PET-MAD-S 1.6 annealed those. r²SCAN, in an earlier build of our DFT code, then aged each by keeping whichever of over 100 local disturbances lowered it, and r²SCAN+rVV10 relaxed it to zero stress. This record uses 2 of them.", "check_against_measurements": "This film and charge haven't been checked. In the method's main check, which it missed, singly charged ions' barriers in SiO₂ and As₂Se₃ were about a quarter too low. Six looser comparisons were from 56% too low to 31% too high, and four disputed or doubtful measurements were missed by factors of 2 to 9.", "known_errors": "Cells' barriers scatter by a median 21% of their mean. A missed chain leaves a barrier too high, and a missed site too low. Searched twice as hard from another seed, 11 barriers under 2.8 eV moved by a mean of 7% (37% at worst). Higher ones are usually too high: 11 moved by a mean of 12% (39% at worst), mostly downwards. The RPA, at r²SCAN's structures, differed from 113 full shells' barriers by a mean of 4%, and VASP's r²SCAN from 14 barriers by 1%. In cells four times as large, 9 barriers at charge +1 moved by a mean of 1.4%, and 3 other saddles weren't found again. Real films have rarer and deeper traps, and other defects, than a few small cells do.", "film_alone": {"atoms_in_a_cell": {"As": 42, "Se": 63}, "density_g_per_cm3": 4.47, "r²SCAN_permittivity_at_Γ_as_a_median_of_three_cells": {"static": 10.57, "optical": 7.47}, "gap_at_Γ_eV": {"r²SCAN": 1.52, "r²SCAN+rVV10": 1.5, "PBEsol": 1.23, "HSE06": 2.0, "DD-PBE0": 2.0}, "flaws_summed_over_these_cells": {"As with 4 bonds": 1, "Se with 3 bonds": 2, "Se with 1 bonds": 1}}, "definitions": "A cell's barrier is the highest top on the lowest chain of hops found that takes the guest from its lowest site to a site at least 10 Å away, and counts from the lowest site. The search, in r²SCAN, pulled the guest from the low sites in many directions, ran elastic bands between some of them, converged the saddles that mattered, and relaxed to both sides of each. The other methods were run only at the first site and r²SCAN's one or two highest tops, so they can miss their own highest. It's that atom's own barrier, with no field and no other defect. The charge is the whole cell's, and the barrier has no correction for its images. The film's strain energy is that of its atoms as they stand, with the guest taken away, over the untouched film. Its lasting change compares the last site with the first, each emptied and relaxed. Two of the film's atoms count as bonded up to 0.33 Å over their covalent radii's sum, unless both are Si, Ge, B or P and they share two or more N, O or C neighbours. A bond is listed as broken or made only if their distance also changes by over 0.5 Å, and a metal's contacts with metals, Si or Ge aren't listed.", "this_charge's_mean_energy_over_the_stablest_at_mid-gap_eV": {"r²SCAN": 0.0, "HSE06": 0.0}, "mean_barrier_eV": {"r²SCAN": 1.43, "r²SCAN+rVV10": 1.4, "PBEsol": 1.55, "HSE06": 1.5, "DD-PBE0": 1.45}, "methods_spread_percent_of_r²SCAN's": 10, "methods_agree_on_the_cells'_order": false, "rates": {"about": "log₁₀ of the rate a second of such a move, from each method's mean barrier, with an assumed prefactor of 10¹³ a second, no field, and the film and the charge unchanged. An error of 0.2 eV is 1.5 powers of ten at 400 °C.", "100 °C": {"r²SCAN": -6.3, "r²SCAN+rVV10": -5.9, "PBEsol": -7.9, "HSE06": -7.3, "DD-PBE0": -6.6, "r²SCAN's_slowest_and_fastest_cells": [-9.2, -3.4]}, "400 °C": {"r²SCAN": 2.3, "r²SCAN+rVV10": 2.5, "PBEsol": 1.4, "HSE06": 1.8, "DD-PBE0": 2.1, "r²SCAN's_slowest_and_fastest_cells": [0.7, 3.9]}}, "by_cell": {"cell 1": {"search": "146 pulls and 6 bands met 152 sites and 21 converged saddles, in 9,593 force calls, of which the last 4,268 gained little or nothing.", "barrier_eV": {"r²SCAN": 1.65, "r²SCAN+rVV10": 1.61, "PBEsol": 1.39, "HSE06": 1.96, "DD-PBE0": 1.69}, "r²SCAN": {"lowest_site": {"film's_bonds_changed": {"broken": {"As–Se": 2, "Se–Se": 1}, "made": {"As–Se": 3}}, "neighbours_Å": "Se 2.35, Se 2.37, Se 2.41, Se 2.44", "guest's_Bader_charge_e": 0.74, "cell's_moment_μB": 3.0, "guest's_Hirshfeld_moment_μB": 2.3, "lowest_empty_level": {"over_the_film's_valence_edge_eV": 1.28, "share_on_the_guest": 0.52}, "film's_strain_energy_eV": 1.62, "atoms_within_3.6_Å_of_the_guest_xyz": "Se 2.25 0.30 -0.62; Se -0.68 -0.19 2.26; Se -0.28 -1.94 -1.40; Se -1.01 2.19 -0.39; Se 1.92 -2.20 1.80; As 2.86 -2.00 -0.44"}, "highest_top": {"distance_from_the_lowest_site_Å": 3.0, "film's_bonds_changed_since_then": {"made": {"As–Se": 1}}, "neighbours_Å": "Se 2.36, Se 2.40, Se 2.46, As 2.59, Se 2.85", "guest's_Bader_charge_e": 0.73, "cell's_moment_μB": 3.0, "guest's_Hirshfeld_moment_μB": 2.21, "lowest_empty_level": {"over_the_film's_valence_edge_eV": 0.55, "share_on_the_guest": 0.44}, "film's_strain_energy_eV": 2.44, "atoms_within_3.6_Å_of_the_guest_xyz": "Se 2.03 -0.96 0.71; Se -0.49 2.21 0.78; Se -1.13 -1.19 -1.82; As 0.25 -2.46 0.79; Se -1.54 -0.82 2.25; Se 1.97 1.49 -1.84; As -2.59 1.11 1.47"}, "hops": [{"top_eV": 1.02, "neighbours_at_the_top_Å": "Se 2.34, Se 2.42, Se 2.44, Se 2.48", "next_site_eV": 0.63, "neighbours_there_Å": "Se 2.35, Se 2.39, Se 2.41, Se 2.42", "guest_moves_Å": 2.4, "film's_largest_move_Å": 1.9, "lesser_sites_passed": 2}, {"top_eV": 1.65, "neighbours_at_the_top_Å": "Se 2.36, Se 2.40, Se 2.46, As 2.59, Se 2.85", "next_site_eV": 1.16, "neighbours_there_Å": "Se 2.34, Se 2.39, As 2.44, Se 2.45, Se 2.47", "guest_moves_Å": 1.8, "film's_largest_move_Å": 1.2}, {"top_eV": 1.41, "neighbours_at_the_top_Å": "Se 2.38, Se 2.42, As 2.48, Se 2.49, Se 2.61", "next_site_eV": 1.08, "neighbours_there_Å": "Se 2.35, Se 2.37, Se 2.41, Se 2.44, As 2.56, As 2.99", "guest_moves_Å": 1.6, "film's_largest_move_Å": 1.7, "lesser_sites_passed": 2}, {"top_eV": 1.44, "neighbours_at_the_top_Å": "Se 2.39, Se 2.48, Se 2.49, Se 2.61, As 2.70, Se 3.00", "next_site_eV": 0.89, "neighbours_there_Å": "Se 2.40, Se 2.40, Se 2.46, Se 2.50, As 2.58", "guest_moves_Å": 1.0, "film's_largest_move_Å": 1.9}, {"top_eV": 1.44, "neighbours_at_the_top_Å": "Se 2.31, Se 2.35, Se 2.38, As 2.71", "next_site_eV": 1.04, "neighbours_there_Å": "Se 2.35, Se 2.37, Se 2.44, Se 2.51", "guest_moves_Å": 4.7, "film's_largest_move_Å": 1.5, "lesser_sites_passed": 4}, {"top_eV": 1.51, "neighbours_at_the_top_Å": "Se 2.33, Se 2.34, Se 2.40", "next_site_eV": 1.09, "neighbours_there_Å": "Se 2.34, Se 2.38, Se 2.45, Se 2.51", "guest_moves_Å": 3.0, "film's_largest_move_Å": 2.8}], "film's_bonds_changed_at_the_end": {"broken": {"As–Se": 3}, "made": {"As–Se": 5}}, "lasting_change_in_the_film_eV": 1.29}}, "cell 2": {"search": "10 paths that a learned potential proposed, 428 pulls (161 of them drawing together atoms of the film that had lost a bond) and 31 bands met 325 sites and 62 converged saddles, in 24,987 force calls, of which the last 3,912 gained little or nothing.", "barrier_eV": {"r²SCAN": 1.21, "r²SCAN+rVV10": 1.19, "PBEsol": 1.71, "HSE06": 1.03, "DD-PBE0": 1.21}, "r²SCAN": {"lowest_site": {"film's_bonds_changed": {"broken": {"As–Se": 2}, "made": {"As–Se": 1}}, "neighbours_Å": "As 2.29, Se 2.32, Se 2.34, Se 2.35, Se 2.39", "guest's_Bader_charge_e": 0.46, "cell's_moment_μB": 1.0, "guest's_Hirshfeld_moment_μB": 1.05, "highest_filled_level": {"over_the_film's_valence_edge_eV": 0.32, "share_on_the_guest": 0.39}, "film's_strain_energy_eV": 1.47, "atoms_within_3.6_Å_of_the_guest_xyz": "As 2.14 -0.72 0.35; Se -0.81 -1.78 -1.26; Se -1.09 -0.58 1.99; Se -1.15 1.72 -1.11; Se 1.65 1.63 0.60; As 1.01 2.65 -1.55"}, "highest_top": {"distance_from_the_lowest_site_Å": 4.1, "film's_bonds_changed_since_then": {"broken": {"As–Se": 1}, "made": {"As–Se": 1}}, "neighbours_Å": "Se 2.37, As 2.43, Se 2.44, Se 2.45", "guest's_Bader_charge_e": 0.56, "cell's_moment_μB": 1.0, "guest's_Hirshfeld_moment_μB": 1.79, "film's_strain_energy_eV": 0.91, "atoms_within_3.6_Å_of_the_guest_xyz": "Se -0.23 2.34 -0.28; As 2.30 0.61 0.51; Se -0.61 -0.17 2.36; Se -0.96 -1.97 -1.11; Se 1.82 -0.33 -2.70; As -1.66 1.94 -2.22; As 0.00 -3.55 0.49"}, "hops": [{"top_eV": 0.43, "neighbours_at_the_top_Å": "As 2.25, Se 2.29, Se 2.36, Se 2.37", "next_site_eV": 0.04, "neighbours_there_Å": "Se 2.29, As 2.30, Se 2.35, Se 2.40, Se 2.55", "guest_moves_Å": 0.8, "film's_largest_move_Å": 0.9}, {"top_eV": 0.66, "neighbours_at_the_top_Å": "As 2.36, Se 2.38, Se 2.44, Se 2.45, Se 2.50, As 2.90", "next_site_eV": 0.07, "neighbours_there_Å": "As 2.30, As 2.31, Se 2.32, Se 2.38, Se 2.46", "guest_moves_Å": 2.0, "film's_largest_move_Å": 1.7, "lesser_sites_passed": 3}, {"top_eV": 1.21, "neighbours_at_the_top_Å": "Se 2.37, As 2.43, Se 2.44, Se 2.45", "next_site_eV": 0.41, "neighbours_there_Å": "As 2.31, Se 2.39, Se 2.40, Se 2.41, Se 2.71, Se 2.78", "guest_moves_Å": 3.4, "film's_largest_move_Å": 1.3, "lesser_sites_passed": 5}, {"top_eV": 1.18, "neighbours_at_the_top_Å": "As 2.29, Se 2.33, Se 2.38, Se 2.43, Se 3.03", "next_site_eV": 0.7, "neighbours_there_Å": "Se 2.29, Se 2.38, Se 2.43, Se 2.43, As 2.50", "guest_moves_Å": 2.3, "film's_largest_move_Å": 1.0, "lesser_sites_passed": 3}, {"top_eV": 0.76, "neighbours_at_the_top_Å": "Se 2.30, Se 2.38, Se 2.39, Se 2.49", "next_site_eV": 0.61, "neighbours_there_Å": "Se 2.37, Se 2.40, Se 2.41, Se 2.44, Se 2.56", "guest_moves_Å": 2.4, "film's_largest_move_Å": 1.4}, {"top_eV": 1.18, "neighbours_at_the_top_Å": "Se 2.39, Se 2.42, Se 2.43, Se 2.55, Se 2.86", "next_site_eV": 1.06, "neighbours_there_Å": "Se 2.39, Se 2.45, Se 2.46, Se 2.47", "guest_moves_Å": 2.0, "film's_largest_move_Å": 0.6, "lesser_sites_passed": 2}], "film's_bonds_changed_at_the_end": {"broken": {"As–Se": 2}, "made": {"As–Se": 1, "As–As": 1}}, "lasting_change_in_the_film_eV": 0.98}}}, "doubts": ["Some of these results are doubtful; see the notes after them."], "notes_on_the_results": {"doubts": ["At the highest top in cell 1, the program questions the state or energy in HSE06 and DD-PBE0 (changed_orbitals).", "At the lowest site in cell 1, the guest binds to or undoes a flaw of the cell's own (As with 4 bonds, Se with 3 bonds), which may hold some of the charge, and may be rarer in a real film.", "In cell 1 the guest leaves the film damaged, so a lower way probably exists, which may be a collective one.", "At the lowest site in cell 2, the guest binds to or undoes a flaw of the cell's own (Se with 1 bonds, Se with 3 bonds), which may hold some of the charge, and may be rarer in a real film.", "In cell 2 the guest leaves the film damaged, so a lower way probably exists, which may be a collective one."]}, "run_times": ["further relaxations at one charge, in r²SCAN at the searches' cutoff, in our DFT code, 2 runs (106 atoms): 295 to 360 s each on one H100.", "a stretch of the search for hops, in r²SCAN at the searches' cutoff, in our DFT code, 5 runs (106 atoms): 1,129 to 2,983 s each on one H100.", "bands that could complete a lower chain, in r²SCAN at the searches' cutoff, in our DFT code, 3 runs (106 atoms): 85 to 209 s each on one H100.", "single points in r²SCAN, with the search for lower states, in our DFT code, 8 runs (105 to 106 atoms): 286 to 5,785 s each on 8 vCPUs (AMD EPYC 9755).", "single points in r²SCAN, then r²SCAN+rVV10, then PBEsol, with the search for lower states, in our DFT code, 6 runs (106 atoms): 796 to 2,135 s each on 8 vCPUs (AMD EPYC 9755, Intel Xeon 6975P-C).", "single points in HSE06, then DD-PBE0, with the search for lower states, in our DFT code, 6 runs (106 atoms): 72 to 100 s each on one H100.", "relaxations of the film with the guest taken out, in r²SCAN at the searches' cutoff, in our DFT code, 2 runs (105 atoms): 353 to 648 s each on 4 vCPUs (AMD EPYC 9755).", "searches for saddles and their ends with a learned potential, and not DFT, 2 runs (106 atoms): 293 to 605 s each on one shared H100.", "saddles from proposed paths, in r²SCAN at the searches' cutoff, in our DFT code (106 atoms): 800 s on one H100."]}